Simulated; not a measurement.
{"property": "migration barrier of a dopant or an impurity", "host": "HfO2", "host_structure": "polar orthorhombic", "guest": "He", "defect": "interstitial He", "charge": 0, "unpaired_electrons": 0, "choice_of_charge": "Only this charge was tried. It needn't be the stable one at a given Fermi level.", "definition": "The highest point of the lowest path that was found on which the guest can travel without end in at least one direction, counted from the defect's lowest form (a form is a relaxed local minimum), at a fixed charge and spin. As for diffusion in equilibrium, the path needn't pass through that form, though a guest that starts there has to get out of it first. The guest may take a host atom's site while that atom stays beside it (within 3.3 Å for the lowest form, unless the path has a lower one, and about 4.7 Å on the way, or 0.3 Å more in the larger cell). It leaves out the energy to form the defect, and any trapping at others.", "method": "Plane-wave PAW DFT in our DFT code, on the host's r²SCAN lattice, with the supercell fixed and all atoms free. Forms were relaxed from many starts and joined by climbing-image elastic bands, in r²SCAN at 420 eV, in 96 sites with one mean-value k-point. The search then went on from its low forms and hops in 288 sites with the Γ point. In all it took 65 relaxations and 25 bands in r²SCAN. r²SCAN's barrier is from single points on the deciding structures, at 520 eV with one mean-value k-point. HSE06's adds to each of those the change from r²SCAN to HSE06 in the 96-site cell, where both relaxed the forms and the bands. HSE06 had no search of its own. The barrier has no spin polarisation. Single points at 420 eV, with the searches' k-points, then tested the lowest form and the highest saddle against r²SCAN's triplet and, if that lay under 2.5 eV above, against a start with opposite spins. Warnings about magnetism can come from those. There is no zero-point, thermal, spin–orbit or added dispersion term.", "known_errors": "Against measured barriers of interstitials, r²SCAN missed 13 in covalent semiconductors, mostly silicon, by 0.11 eV on average (at worst 0.75 too low); 5 of H, Li and He in TiO₂, SnO₂ and In₂O₃ by 0.42 eV on average (at worst 1.15 too low); and 10 loosely measured ones, most in nitrides, by 0.43 eV on average (at worst 1.15 too low). HSE06 did about as well. None was of a halogen or in HfO₂, ZrO₂ or Al₂O₃, and a measured barrier can include trapping or be along a harder direction. The search can miss a lower form or path. A second one, with other random starts and twice the effort, moved 3 of 97 barriers by over 0.1 eV. VASP, on the same structures, came within 0.02 eV of 18 r²SCAN barriers of closed-shell defects in hosts with a gap, on average, and 0.11 at worst.", "migration_barrier_eV": {"r2SCAN": 1.42, "HSE06": 1.41}, "r2SCAN_barrier_is_for_travel": "along [0 0 1]", "directions": {"about": "These are r²SCAN's as relaxed, and those by extent count from form A. Directions and planes are in the conventional cell, and stand for their equivalents, which together may span more dimensions than one path does. All but the lowest had a lighter search, and so are upper bounds.", "r2SCAN_barriers_by_extent_of_travel_eV": {"along [0 0 1]": 1.42, "within the (0 1 0) plane": 1.47, "in all three dimensions": 1.87}}, "path": {"about": "Structures and energies here are r²SCAN's as relaxed, before the final single points, and energies count from form A. A letter stands for all of a form's copies by symmetry, and a hop may be taken either way. Up to five of the lowest forms are listed, with those on the path. Other atoms than those named may lie well off their sites.", "forms": {"A": {"r2SCAN_energy_eV": 0.0, "is": "He between the sites. Nearest to the guest are 5 O at 1.97 to 2.25 Å and 1 Hf at 2.20 Å."}}, "hops": [{"hop": 1, "between": ["A", "A"], "largest_moves": "He by 3.4 Å", "r2SCAN_energies_along_it_eV": [0.0, 0.17, 0.62, 1.16, 1.42, 1.11, 0.6, 0.18, 0.0], "is_the_highest": true}], "a_sequence_of_hops_that_repeats": [1], "at_the_highest_saddle": "Nearest to the guest are 3 O at 1.88 to 2.10 Å, 1 Hf at 1.97 Å, 1 Hf at 2.31 Å and 1 O at 2.35 Å."}, "r2SCAN_as_relaxed_by_sites_in_the_supercell_eV": {"96": 1.39, "288": 1.42, "96, for the larger cell's form and saddle": 1.38}, "structures": {"about": "The cells are the host's r²SCAN ones. The atoms are those within 4.5 Å of the guest, in Å from it, as r²SCAN relaxed them. The saddle needn't lie beside the lowest form.", "space_group": "Pca2_1 (29)", "conventional_cell_ang": [[5.246, 0.0, 0.0], [0.0, 5.03, 0.0], [0.0, 0.0, 5.059]], "supercell_ang": [[10.493, 0.0, 10.118], [10.493, 0.0, -10.118], [0.0, 15.091, -10.118]], "lowest_form": ["He 0.00 0.00 0.00", "O 1.00 1.05 -1.33", "O -1.35 -1.20 0.91", "O -0.54 1.57 1.44", "Hf 0.31 -0.14 2.18", "O 1.36 -1.53 0.89", "O -1.05 -1.11 -1.65", "Hf -0.04 -2.52 -0.37", "O -1.73 1.53 -1.09", "O 2.04 0.86 1.38", "Hf 0.00 2.58 -0.42", "Hf 2.63 -0.13 -0.40", "O 1.55 -1.46 -1.64", "Hf -2.66 -0.16 -0.38", "Hf 0.34 -0.12 -2.95", "O -3.18 0.85 1.43", "O -1.07 -1.13 3.42", "O -0.56 -3.51 1.43", "O 1.37 3.53 0.86", "O 3.52 1.55 -1.11", "O -0.57 1.54 -3.67", "Hf -2.30 2.55 2.13", "O 1.56 -1.50 3.41", "Hf -2.34 -2.52 2.16", "O -1.78 -3.49 -1.11", "O 0.85 0.85 3.95", "O -1.25 3.93 0.86", "O 3.99 -1.11 0.86", "O 1.58 3.60 -1.66", "O -3.92 -1.51 0.88", "O -3.69 -1.51 -1.66", "O 2.08 0.86 -3.72", "O -1.05 3.91 -1.66", "Hf 2.93 -2.49 2.13", "O 0.85 -4.18 -1.11", "Hf 2.94 2.54 2.13", "Hf -2.30 -2.48 -2.92", "Hf -2.30 2.54 -2.92"], "highest_saddle": ["He 0.00 0.00 0.00", "O -0.46 1.70 -0.67", "O 0.82 -1.72 0.37", "Hf 1.67 0.07 1.05", "O -1.95 -0.76 0.17", "Hf -1.54 0.29 -1.70", "O 0.15 1.20 2.01", "O -0.58 -1.45 -2.28", "Hf -1.11 -2.49 0.87", "O 2.41 1.50 -0.35", "Hf -1.19 2.66 0.90", "O -0.57 -1.47 2.69", "O 2.02 -0.77 -2.33", "Hf 1.18 -2.48 -1.63", "O 0.11 1.21 -2.96", "Hf 1.12 2.61 -1.63", "O -2.87 1.54 -0.39", "O 3.33 -0.79 0.19", "O 2.09 -0.79 2.83", "O -2.51 1.59 2.13", "Hf -1.46 0.22 3.37", "O 0.64 3.64 0.19", "O 2.80 1.53 2.17", "Hf -3.78 0.21 0.88", "O -0.07 -3.87 -0.40", "O -3.24 -0.75 -2.39", "Hf 3.76 0.23 -1.65", "O -2.54 1.65 -2.95", "O -3.21 -0.77 2.70", "O 2.73 1.61 -2.90", "O 2.60 -3.47 -0.41", "O -2.69 -3.44 -0.39", "Hf 1.15 -2.51 3.41", "Hf 1.17 2.56 3.37", "O 0.10 -3.88 2.15", "Hf 1.50 0.24 -4.18", "O -0.55 3.68 -2.51"]}, "warnings_in_any_run_including_those_set_aside": {"cutoff_below_recommended": "The cutoff of 420 eV is below the recommended 700 eV.", "changed_orbitals": "An atom's p, d or f electrons moved to other orbitals or atoms between two SCF runs.", "lost_moment": "An atom or the cell lost its initial magnetic moment."}, "run_times": ["a first look at one charge, with several r²SCAN relaxations side by side, in our DFT code (97 atoms): 473 s on 16 vCPUs (AMD EPYC).", "a stretch of the search, which is many r²SCAN relaxations and elastic bands, in our DFT code, 2 runs (97 to 289 atoms): 3,263 to 4,376 s each on 16 vCPUs (AMD EPYC).", "r²SCAN single point, in our DFT code, 2 runs (97 atoms): 33 to 34 s each on 16 vCPUs (AMD EPYC).", "r²SCAN single point, at the higher cutoff and on the finer mesh, in our DFT code, 3 runs (289 atoms): 188 to 239 s each on 16 vCPUs (AMD EPYC).", "relaxations in r²SCAN and then in HSE06, in our DFT code (97 atoms): 357 s on 16 vCPUs (AMD EPYC).", "elastic bands in r²SCAN and then in HSE06, with their ends' relaxations, in our DFT code, 2 runs (97 atoms): 1,168 to 1,312 s each on 16 vCPUs (AMD EPYC).", "HSE06 single point, in our DFT code (97 atoms): 291 s on 16 vCPUs (AMD EPYC).", "r²SCAN single points that test a closed shell against spin-polarised states, in our DFT code, 3 runs (97 to 289 atoms): 90 to 439 s each on 16 vCPUs (AMD EPYC)."]}